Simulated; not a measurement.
{"material": "amorphous Y₄₉Hf₂₈Ta₂₃ oxide", "nominal_atomic_percent": {"Hf": 9.76, "O": 65.16, "Ta": 8.01, "Y": 17.07}, "how_its_cells_were_made": "The learned potential PET-MAD-S 1.6 cooled 6 melts of about 101 atoms (starting temperature 4400 to 4500 K) at 96 to 99 K/ps, with its pressure corrected to DFT's, to 45% of their starting temperature, and then to 300 K in a few ps. VASP, in r²SCAN+rVV10 without spin, then relaxed each glass's atoms and volume at 0 K. Springs kept the hot anions from pairing. So fast a quench leaves more disorder than a real glass has, and the composition may really crystallise or unmix.", "cell": "Number 3 of 6. One cell's values scatter about the glass's.", "atoms_in_the_cell": {"Hf": 10, "O": 67, "Ta": 8, "Y": 18}, "structure": {"method": "A learned potential's quench, last relaxed in r²SCAN+rVV10 by our DFT code.", "cubic_cell_side_angstrom": 11.213, "positions_angstrom": {"Hf": [[5.82, 9.4, 8.97], [9.79, 3.48, 0.07], [3.94, 10.4, 2.77], [10.65, 9.64, 1.53], [0.37, 0.28, 3.97], [8.41, 3.33, 8.21], [2.76, 4.34, 0.31], [2.88, 9.37, 10.8], [8.52, 8.38, 10.76], [8.79, 10.96, 6.76]], "O": [[4.83, 5.3, 8.49], [7.75, 1.92, 3.94], [6.98, 10.15, 7.47], [4.82, 2.24, 10.63], [9.87, 7.8, 1.12], [8.03, 2.52, 10.06], [7.44, 5.02, 8.95], [0.54, 2.31, 3.89], [3.25, 3.03, 7.87], [4.71, 1.09, 3.16], [6.45, 0.54, 1.2], [3.61, 0.16, 0.83], [10.35, 5.28, 0.85], [10.19, 9.51, 6.91], [4.56, 5.16, 0.13], [1.59, 11.0, 10.37], [6.24, 2.77, 7.97], [2.97, 9.12, 4.19], [7.98, 4.42, 0.82], [6.0, 3.16, 1.7], [0.36, 4.0, 6.18], [9.41, 4.09, 3.29], [6.13, 7.0, 4.7], [1.23, 8.68, 1.0], [1.86, 5.31, 10.02], [10.17, 10.0, 10.73], [11.21, 9.43, 3.55], [3.14, 2.82, 1.81], [4.52, 3.27, 5.4], [2.25, 0.33, 3.07], [5.2, 7.87, 7.57], [10.95, 6.91, 6.14], [5.67, 9.82, 3.59], [3.75, 8.88, 1.43], [4.4, 10.34, 6.36], [9.96, 0.5, 5.1], [3.08, 6.23, 5.98], [4.36, 8.04, 10.18], [1.72, 0.19, 5.63], [4.15, 10.47, 9.41], [7.27, 7.34, 0.8], [8.65, 10.12, 1.64], [7.21, 9.95, 10.32], [11.05, 0.33, 1.99], [8.79, 1.84, 6.95], [9.9, 7.39, 9.68], [8.82, 6.77, 4.08], [2.27, 4.45, 4.25], [7.05, 7.66, 9.36], [6.89, 4.77, 3.62], [0.89, 1.35, 8.32], [2.15, 2.69, 10.41], [4.07, 6.55, 2.72], [8.1, 9.83, 5.03], [0.41, 3.21, 1.03], [8.81, 2.1, 1.41], [1.78, 5.73, 1.43], [7.78, 7.08, 6.71], [2.04, 8.67, 7.14], [8.53, 4.41, 6.23], [10.15, 3.83, 9.23], [10.56, 1.5, 10.72], [6.01, 5.17, 6.37], [0.65, 6.42, 3.94], [9.36, 0.08, 8.72], [1.3, 5.89, 7.71], [1.69, 8.14, 9.67]], "Ta": [[1.22, 5.65, 5.71], [7.77, 3.2, 2.59], [7.61, 5.76, 5.13], [6.54, 6.43, 8.0], [4.88, 3.72, 7.21], [2.72, 9.86, 5.91], [4.91, 1.63, 1.26], [11.08, 0.29, 9.46]], "Y": [[0.41, 6.8, 11.09], [9.82, 2.76, 5.2], [3.16, 6.89, 8.4], [8.33, 0.47, 11.08], [1.49, 1.34, 0.99], [5.11, 7.15, 0.92], [7.44, 11.02, 3.18], [2.15, 7.52, 2.75], [3.22, 1.26, 9.25], [0.46, 4.42, 2.79], [6.28, 3.94, 10.62], [6.14, 8.96, 5.62], [1.08, 3.78, 8.51], [0.0, 7.9, 8.01], [2.92, 2.32, 4.11], [4.5, 5.44, 4.44], [8.7, 6.17, 1.96], [9.94, 8.39, 4.97]]}}, "density": {"method": "The volume that VASP's r²SCAN+rVV10 gave after the learned potential's quench.", "known_error": "It was 4% from the measured density (root mean square) in 45 oxide glasses and dense films.", "g_per_cm3": 6.95}, "thermal_conductivity": {"method": "Calculated by the harmonic theory of Allen and Feldman, in r²SCAN+rVV10 without spin, by our plane-wave PAW DFT code. That relaxed the cell's atoms again at its volume, to 0.003 eV/Å, and found its force constants by perturbation theory, at 500 eV and Γ. They were interpolated to 4×4×4 wavevectors, with the long-ranged forces of the Born charges. A mode's diffusivity sums its couplings to the others by the heat flux, and we gave that sum's delta function a Gaussian's standard deviation of 1 meV, which is four spacings of the lower half of the modes. The modes have Bose–Einstein statistics, and the structure is frozen at every temperature. Anharmonicity, the long free paths of sound waves, any electrons' heat and a film's interfaces are left out.", "known_error": "It usually reads low, and it failed its check on films. For about 55 bulk oxide glasses at room temperature, it gave a median 0.8 of the measured value, and 0.65 to 1.1 for eight in ten. About a quarter of those were measured as diffusivities, which we multiplied by our own heat capacities. For 19 oxide and nitride films the median was 0.8 too, but that range was 0.5 to 1.6, and it predicted the changes between one laboratory's films no better than assuming none. In–Zn and In–Ga–Zn oxides read 0.45 to 0.75, and no oxide of Hf or Zr could be checked. Other temperatures are nearly unchecked, and the cold values can be much lower still, as Si₃N₄'s was at 100 K.", "at_300_k_w_per_m_k": 0.789, "along_x_y_and_z_at_300_k_w_per_m_k": [0.797, 0.789, 0.782], "by_temperature_w_per_m_k": {"100 K": 0.41, "150 K": 0.558, "200 K": 0.663, "250 K": 0.737, "300 K": 0.789, "400 K": 0.853, "500 K": 0.888, "600 K": 0.909}}, "dielectric_response": {"method": "Perturbation theory in r²SCAN+rVV10 by our DFT code, on a shifted 2×2×2 mesh, with the ions' part from the harmonic modes at Γ. One soft mode can dominate that part in a cell.", "known_error": "These weren't themselves checked against measurements. In 356 oxide cells both constants were a median 2% above those of a method in VASP, whose static constant erred by about 25% against measured oxides. That one was 1.6 to 1.8 times too high for five of nine films with much La or Zr, and only 0.4 to 0.6 of the four highest measured constants, those of Nb₂O₅, SrTa₂O₆, LaLuO₃ and a bismuth borate.", "electronic_dielectric_constant": 4.02, "static_dielectric_constant": 16.6, "mean_born_charges_e": {"Hf": 4.93, "O": -2.4, "Ta": 5.27, "Y": 3.84}}, "run_times": ["r²SCAN+rVV10 relaxation, perturbation theory with a field and Allen–Feldman sums in our DFT code (103 atoms): 720 s on 16 vCPUs (AMD EPYC)."]}